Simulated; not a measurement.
{"formula": "ZrMnGa2", "space_group": "P4/mmm", "property": "magnetic ground state among collinear orders", "method": {"name": "r²SCAN", "program": "dft", "known_error": "On metals of V to Ni other than oxides and halides in our tests, it told rightly whether a magnet has a net moment or is an antiferromagnet in 82 of 96, made strong magnets' net moments 14% too large on average, and gave moments to 13 of 22 that have no magnetic order. Its competing phases and elements may have used any of our builds. Put on one zero, their energies agreed within 0.13 meV per atom in nine of ten, but about one magnetic run in fifty ended in another state."}, "notes": ["The moments are spins alone, and a site's is that within a sphere whose radius is about 0.4 of its atom's shortest bond.", "Plain r²SCAN's moments in the antiferromagnetic metals that we tested were about right where the measured ones are large, but 1 to 2 μB too high where those are about 2 μB or less. Plain r²SCAN also gives moments, small or large, to many metals that have no magnetic order."], "caution": "Some of these results are doubtful; see the notes after them.", "values": {"magnetic_order": "antiferromagnetic", "kind_of_order_is_decided_in_this_method": true, "net_moment_μB_per_formula_unit": 0.0, "site_moments_μB": {"Mn": [3.9, -3.9]}, "list_of_orders": [{"order": "parallel spins", "energy_meV_per_magnetic_atom": 0}, {"order": "the ground state's order (spins opposed in all of the Mn–Mn pairs at 4.00 Å and half at 4.11 Å)", "energy_meV_per_magnetic_atom": 4.0}, {"order": "spins opposed in none of the Mn–Mn pairs at 4.00 Å and 1/4 at 4.11 Å", "energy_meV_per_magnetic_atom": 14.3}, {"order": "spins opposed in none of the Mn–Mn pairs at 4.00 Å and half at 4.11 Å", "energy_meV_per_magnetic_atom": 27}]}, "structure": {"cell": {"a": 4.134, "c": 3.949}, "sites": [["Zr", "1a", 0, 0, 0], ["Mn", "1c", 0.5, 0.5, 0], ["Ga", "2e", 0, 0.5, 0.5]], "relaxed_in": "r²SCAN", "starting_structure": "a calculated one from the Alexandria database"}, "ground_state": {"method": "r²SCAN", "program": "dft", "energy_above_hull_meV_per_atom": 55}, "notes_on_the_results": {"notes": ["By their coarse meshes of k-points, the list's energies can be several meV off.", "Spins are opposed in all of the Mn–Mn pairs at 3.95 Å and in half at 4.13 Å. The spins form alternating (101) layers, 2.9 Å apart.", "This is the lowest state found from seven collinear starts. The list's distances and energies, per Mn, are from rougher runs with fewer k-points, on the structure relaxed from parallel spins. With the two compared states relaxed and with the full k-points, this state lies 4.7 meV per Mn below parallel spins. The list leaves out further states, from +37 up.", "In its magnetic order, a distortion strains the crystal by up to 0.2%, which is averaged out in the structure that is given."]}}